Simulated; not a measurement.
{"reaction": "SnF4(OMe2) → SnF4 + Me2O", "what": "Loss of OMe2 from (dimethyl ether)tetrafluorotin as a neutral molecule, in the gas", "ligands": {"OMe2": "dimethyl ether"}, "about": "Each species is calculated as one uncharged molecule in vacuum, in its lowest form found, whatever its form in a real solid, liquid or vapour. Molecules are chosen to fill series, and some have never been made.", "series": ["Loss of OMe2 from MF4(OMe2) as a neutral molecule, in the gas", "Loss of L from SnF4L as a neutral molecule, in the gas"], "method": {"program": "The DFT code, in Gaussian basis sets, with all electrons and scalar relativity (X2C).", "structures": "Shapes, conformers and spins were searched with the learned potential OrbMol-v2. The lowest few of each spin were then relaxed in PBE0-D3(BJ), which also gave the harmonic vibrations. That used x2c-TZVPPall on C and H, and the energies' basis on other atoms.", "energies": "Single points on those structures, each with a search for lower electronic states, in x2c-TZVPPall (quadruple zeta from K on) with added diffuse functions, and with no counterpoise correction. Open shells are unrestricted, and so is a singlet where that lowers it. Each species has the spin that is lowest in ωB97M-V, which is the main method. ωB97M(2) is a double hybrid.", "CCSD(T)": "On restricted Hartree–Fock orbitals, in x2c-TZVPPall, plus MP2's change on going to x2c-QZVPPall with added diffuse functions. Hf to Hg instead have cc-pwCVTZ-PP and cc-pwCVQZ-PP, with core potentials. The valence is correlated, with any shells just under it, and the rest is frozen. It isn't extrapolated to a complete basis.", "thermal_terms": "An ideal gas at 1 bar, of rigid rotors with PBE0-D3(BJ)'s unscaled harmonic vibrations. The entropy of modes under about 100 cm⁻¹ is damped by Grimme's formula. Only one conformer counts, so entropies and free energies of floppy molecules are rough. All the methods share these terms, and the spin–orbit shift.", "charges_and_bond_orders": "Intrinsic charges and spin populations come from the DFT code's own form of intrinsic atomic orbitals, and bond orders are Wiberg–Mayer indices in similar orbitals.", "spin_orbit_coupling": "Its shift is that of self-consistent two-component PBE0, in a triple-zeta basis with spin–orbit core potentials on heavy atoms. A light degenerate radical has its first-order lowering instead, and a free F, Cl or Br atom has its hydride's shift plus that lowering (an atom's from the DFT code's built-in PBE atom)."}, "check_against_measurements": "This reaction counts as unchecked, as the check had too few cases like it. On 25 measured binding enthalpies of neutral ligands (mostly CO on transition metals, and amines and ethers on group 13), ωB97M-V is off by a mean of 13 kJ/mol (12%), and misses the marks that were set beforehand.", "check_of_the_search": "Of 139 random reactions that were searched again, with 2.5 times the effort and other random starts, 0 of 263 species and 2 of 32 saddles came out over 4 kJ/mol lower. The largest fall in a barrier was 41 kJ/mol (13%). The reaction enthalpies moved by a mean of 0.1 kJ/mol (0.04%). That leaves out 1 whose repeat hadn't ended.", "products_less_reactants": {"enthalpy_at_298_K_kJ_per_mol": {"ωB97M-V": 88.1, "PBE0-D3(BJ)": 79.0, "r²SCAN-D4": 89.5, "ωB97M(2)": 87.8, "CCSD(T)": 89.3}, "agreement": "The 5 values agree on its sign. They span 11 kJ/mol, or 12% of ωB97M-V's.", "its_parts_kJ_per_mol": {"ωB97M-V electronic energy": 95.9, "spin–orbit shift": -0.1, "PBE0-D3(BJ) zero-point energy": -7.8, "heating to 298 K": 0.1}, "PBE0-D3(BJ)_entropy_at_298_K_J_per_mol_K": 148, "ωB97M-V_Gibbs_energy_at_1_bar_kJ_per_mol": {"298 K": 44, "500 K": 13, "700 K": -18}, "D3(BJ)_dispersion's_part_of_PBE0's_value_kJ_per_mol": 12.0}, "the_broken_bond_in_PBE0-D3(BJ)": {"ligand": "OMe2", "distances_Å": {"Sn–O": 2.249}, "bond_order": 0.29, "relaxed_force_constant_N_per_m": 82, "ligand's_intrinsic_charge_e": 0.2, "ligand's_Bader_charge_e": 0.11, "electronic_energy_to_part_the_unrelaxed_fragments_kJ_per_mol": 126, "their_relaxation_afterwards_kJ_per_mol": {"the rest": -35, "the ligand": -5}}, "ceilings_on_the_rate": {"method": "A rough ceiling, as no path was searched: the equilibrium constant, times the rate at which the two products would rejoin if every collision of hard spheres 5 Å across did so, and at most kT/h. A barrier to rejoining, a change of spin or the need to line up makes the real rate lower, perhaps by powers of ten. It's the forward rate alone, in the high-pressure limit, so a small molecule at a reactor's pressure can be far slower, and a surface far faster. The rates aren't checked against measurements, and an error of 10 kJ/mol changes one 8-fold at 300 °C. The methods share their entropies, whose error can be tenfold too, and isn't in the spread.", "200 °C": {"log10_of_the_rate_per_s": {"ωB97M-V": 7.9, "PBE0-D3(BJ)": 8.9, "r²SCAN-D4": 7.8, "ωB97M(2)": 8.0, "CCSD(T)": 7.8}, "spread_across_methods_in_powers_of_ten": 1.2, "in_ωB97M-V": {"set_by": "the products' parting", "ΔH_kJ_per_mol": 85, "log10_of_the_prefactor_of_exp(−ΔH/RT)_per_s": 17.3}}, "300 °C": {"log10_of_the_rate_per_s": {"ωB97M-V": 9.6, "PBE0-D3(BJ)": 10.4, "r²SCAN-D4": 9.5, "ωB97M(2)": 9.6, "CCSD(T)": 9.5}, "spread_across_methods_in_powers_of_ten": 1.0, "in_ωB97M-V": {"set_by": "the products' parting", "ΔH_kJ_per_mol": 84, "log10_of_the_prefactor_of_exp(−ΔH/RT)_per_s": 17.2}}, "400 °C": {"log10_of_the_rate_per_s": {"ωB97M-V": 10.8, "PBE0-D3(BJ)": 11.5, "r²SCAN-D4": 10.7, "ωB97M(2)": 10.8, "CCSD(T)": 10.7}, "spread_across_methods_in_powers_of_ten": 0.8, "in_ωB97M-V": {"set_by": "the products' parting", "ΔH_kJ_per_mol": 82, "log10_of_the_prefactor_of_exp(−ΔH/RT)_per_s": 17.1}}}, "species": [{"species": "SnF4(OMe2)", "name": "(dimethyl ether)tetrafluorotin", "formula": "C2H6F4OSn", "spin": "singlet", "starts_relaxed": {"by the learned potential": 40, "by DFT, until clearly higher": 1}, "in_PBE0-D3(BJ)": {"bonds_to_the_centre": [{"ligand": "F", "count": 4, "distances_Å": {"Sn–F": 1.904}, "bond_order": 0.6, "relaxed_force_constant_N_per_m": 379, "ligand's_intrinsic_charge_e": -0.59}, {"ligand": "OMe2", "count": 1, "distances_Å": {"Sn–O": 2.249}, "bond_order": 0.29, "relaxed_force_constant_N_per_m": 82, "ligand's_intrinsic_charge_e": 0.2}], "angles_degrees": {"F–Sn–F": [98, 99, 117, 120], "F–Sn–O": [82, 179]}, "centre's_charge_e": {"intrinsic": 2.16, "Bader": 2.74}, "dipole_moment_D": 6.2, "highest_filled_level_eV": -9.66, "orbital_gap_eV": 7.38, "zero_point_energy_kJ_per_mol": 238.6, "entropy_at_298_K_J_per_mol_K": 441, "strongest_harmonic_infrared_bands_[cm⁻¹,km/mol]": [[244, 54], [649, 189], [656, 96], [927, 84], [1092, 83]], "atoms_Å": "Sn 0.000 0.000 0.000; F 0.309 -0.843 1.679; F 1.222 -0.405 -1.397; F -0.889 1.678 0.040; F -1.454 -1.059 -0.598; C 2.999 0.627 0.775; O 1.723 1.270 0.690; C 1.479 2.126 1.811; H 3.129 0.049 -0.135; H 3.032 -0.023 1.652; H 3.771 1.395 0.845; H 1.449 1.539 2.731; H 0.526 2.617 1.639; H 2.278 2.867 1.862"}}, {"species": "SnF4", "name": "tin tetrafluoride", "formula": "F4Sn", "spin": "singlet", "starts_relaxed": {"by the learned potential": 16, "by DFT, until clearly higher": 3}, "in_PBE0-D3(BJ)": {"bonds_to_the_centre": [{"ligand": "F", "count": 4, "distances_Å": {"Sn–F": 1.878}, "bond_order": 0.66, "relaxed_force_constant_N_per_m": 445, "ligand's_intrinsic_charge_e": -0.56}], "angles_degrees": {"F–Sn–F": [109, 110]}, "centre's_charge_e": {"intrinsic": 2.25, "Bader": 2.73}, "dipole_moment_D": 0.01, "highest_filled_level_eV": -12.44, "orbital_gap_eV": 8.8, "zero_point_energy_kJ_per_mol": 21.2, "entropy_at_298_K_J_per_mol_K": 325, "strongest_harmonic_infrared_bands_[cm⁻¹,km/mol]": [[183, 129], [686, 277]], "atoms_Å": "Sn 0.000 0.000 0.000; F -1.340 -0.125 -1.311; F -0.674 0.909 1.499; F 1.472 0.939 -0.695; F 0.541 -1.726 0.506"}}, {"species": "Me2O", "name": "dimethyl ether", "formula": "C2H6O", "smiles": "COC", "spin": "singlet"}], "run_times": ["search over shapes, conformers and spins, with the learned potential OrbMol-v2, 3 runs (5 to 14 atoms): 13 to 143 s each on 4 vCPUs (AMD EPYC).", "PBE0-D3(BJ) relaxations and vibrations, in the DFT code (14 atoms): 234 s on 8 vCPUs (AMD EPYC).", "single points in four functionals, with PBE0's charges and bond orders, in the DFT code (14 atoms): 141 s on 8 vCPUs (AMD EPYC).", "PBE0-D3(BJ) relaxations and vibrations, in the DFT code, 2 runs (5 to 9 atoms): 11 to 173 s each on 4 vCPUs (AMD EPYC).", "single points in four functionals, with PBE0's charges and bond orders, in the DFT code, 2 runs (5 to 9 atoms): 22 to 57 s each on 4 vCPUs (AMD EPYC).", "PBE0 single points without and with spin–orbit coupling, in the DFT code, 3 runs (5 to 14 atoms): 4 to 19 s each on 4 vCPUs (AMD EPYC).", "CCSD(T) in a triple-zeta basis, and MP2 in a quadruple-zeta one, in the DFT code (14 atoms): 344 s on 16 vCPUs (AMD EPYC).", "CCSD(T) in a triple-zeta basis, and MP2 in a quadruple-zeta one, in the DFT code, 2 runs (5 to 9 atoms): 9 to 23 s each on 8 vCPUs (AMD EPYC).", "PBE0-D3(BJ) single points of the two unrelaxed fragments, in the DFT code (5 atoms): 10 s on 4 vCPUs (AMD EPYC)."]}